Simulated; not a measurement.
{"formula": "C6H18Cl2N18O4Zn", "space_group": "P3", "property": "refractive index and optical absorption", "method": {"name": "r²SCAN+rVV10 by independent particles, moved to HSE06's gap, without excitons, local fields, phonons or spin–orbit coupling", "program": "dft", "known_error": "In our tests on three crystals of molecules or rare-gas atoms the refractive index was 6 to 9% too high, partly because their relaxed cells are denser than the measured ones."}, "notes": ["The onsets rest on HSE06's gap, which is too narrow in such crystals, and leave out excitons, which lower a real edge and so take back much of that error, or reverse it. In our two tests, that gap lay 0.3 and 0.4 eV above the measured edge of absorption.", "The remaining notes are on the crystal's structure and ground state.", "In a crystal of molecules, the gap in r²SCAN+rVV10 was typically 35 to 45% narrower than by G₀W₀ in our tests."], "structure": {"cell": {"a": 9.204, "c": 6.124}, "sites": [["Zn", "1a", 0, 0, 0], ["C", "3d", 0.0643, 0.4025, 0.6109], ["C", "3d", 0.3198, 0.0245, 0.9329], ["O", "1b", "1/3", "2/3", 0.8927], ["O", "3d", 0.1883, 0.6736, 0.2083], ["N", "3d", 0.0401, 0.2121, 0.8372], ["N", "3d", 0.096, 0.2801, 0.6304], ["N", "3d", 0.2311, 0.125, 0.2192], ["N", "3d", 0.352, 0.0861, 0.1378], ["N", "3d", 0.4288, 0.0131, 0.795], ["N", "3d", 0.4745, 0.402, 0.8386], ["H", "3d", 0.0278, 0.6443, 0.836], ["H", "3d", 0.0926, 0.4843, 0.4718], ["H", "3d", 0.204, 0.0823, 0.376], ["H", "3d", 0.2802, 0.2521, 0.22], ["H", "3d", 0.4735, 0.165, 0.183], ["H", "3d", 0.488, 0.3374, 0.7118], ["Cl", "1b", "1/3", "2/3", 0.129], ["Cl", "1c", "2/3", "1/3", 0.4294]], "relaxed_in": "r²SCAN+rVV10", "starting_structure": "a measured one from the Crystallography Open Database"}, "values": {"refractive_index_at_long_wavelengths": 1.7, "electronic_permittivity": 2.88, "refractive_index_at_589_nm": 1.72, "refractive_index_at_589_nm_by_polarisation": {"across c": 1.69, "along c": 1.76}, "birefringence_at_long_wavelengths": 0.064, "birefringence_at_589_nm": 0.07, "abbe_number": 46, "onset_of_direct_absorption_at_1_per_μm_eV": 5.88, "onset_above_band_gap_eV": 0.02, "onset_of_direct_absorption_at_10_per_μm_eV": 5.93, "direct_absorption_at_589_nm_per_μm": 0, "efficiency_of_an_ideal_solar_cell_0.5_μm_thick_by_direct_absorption_percent": 0.0}, "ground_state": {"method": "r²SCAN+rVV10", "program": "dft", "energy_above_hull_meV_per_atom": 434, "magnetic_order": "none"}, "notes_on_the_results": {"notes": ["Every transition is moved up by 1.08 eV, which makes the least direct gap 5.88 eV, as in HSE06. The band gap in HSE06 is 5.86 eV, and without phonons nothing is absorbed between the two.", "The transition across r²SCAN+rVV10's least direct gap, at Γ, is allowed: its Kane energy 2|p|²/m is 1.00 eV, as a mean over polarisations (0.73 across c and 1.6 along c). That is summed over the 3 transitions within about 0.03 eV of the lowest.", "Up to 13 eV, the mean ε₂, smoothed by 0.1 eV, has 7 peaks, of which the lowest in energy and the most prominent are 2.4 at 6.2 eV, 2.5 at 6.9 eV, 2.3 at 8.2 eV and 3.1 at 9.0 eV.", "The remaining notes are on the crystal's structure and ground state.", "Its volume ends 6% smaller than in the measured structure from which it began. The calculation leaves out thermal and zero-point expansion."]}, "run_times": {"this_property": ["HSE06 single point with band energies (49 atoms, 12 k-points, bands at 2 k-points): 51 s on 16 vCPUs (Intel Xeon).", "r²SCAN+rVV10 single point with independent-particle optics (49 atoms, 36 k-points, 204 bands, k·p interpolation between the k-points): 26 s on 16 vCPUs (AMD EPYC).", "r²SCAN+rVV10 single point with independent-particle optics (49 atoms, 36 k-points, 1 k-point for the optics, 78 empty bands): 37 s on 16 vCPUs (Intel Xeon).", "Together these used 30 vCPU-minutes."]}}